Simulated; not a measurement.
{"formula": "La2S3", "space_group": "Pnma", "property": "relaxed structure and ground state", "method": {"name": "revPBE", "program": "dft", "in_general": "The crystal is relaxed with density functional theory in a plane-wave PAW code, using revPBE, a GGA functional, with spin. DFT starts from a learned potential's guess (PET-MAD or PET-OMat) where that lies near the starting structure, and from the starting structure too where the guess goes far. A few collinear magnetic orders are tried wherever a moment survives, and the relaxation keeps the starting symmetry unless such an order lowers it. All this is at 0 K, for perfectly ordered crystals, without zero-point energy, spin–orbit coupling, a Hubbard U or long-range dispersion forces."}, "structure": {"cell": {"a": 7.694, "b": 4.184, "c": 16.014}, "sites": [["La", "4c", 0.1469, 0.25, 0.2052], ["La", "4c", 0.2639, 0.25, 0.9562], ["S", "4c", 0.0137, 0.25, 0.3912], ["S", "4c", 0.1463, 0.25, 0.7805], ["S", "4c", 0.3718, 0.25, 0.5676]], "relaxed_in": "revPBE", "starting_structure": "a measured one from the Crystallography Open Database", "before_relaxation": {"space_group": "Pnma", "cell": {"a": 7.66, "b": 4.22, "c": 15.95}, "sites": [["La", "4c", 0.146, 0.25, 0.204], ["La", "4c", 0.265, 0.25, 0.955], ["S", "4c", 0.009, 0.25, 0.391], ["S", "4c", 0.144, 0.25, 0.779], ["S", "4c", 0.371, 0.25, 0.566]]}}, "values": {"volume_Å3_per_atom": 25.77, "density_g_per_cm3": 4.82, "formation_energy_eV_per_atom": -2.138, "band_gap_eV": 1.15, "least_direct_gap_eV": 1.15, "magnetic_order": "none"}, "measured": ["Measured at an unlisted temperature: a = 7.660 Å, b = 4.220 Å and c = 15.950 Å (Materials Research Bulletin 4, 227, 1969; COD 1527122). The relaxed volume is the same. In the measured cell, the relaxed fractional coordinates put every atom within 0.04 Å of its measured place."], "notes_on_the_results": {"notes": ["Relaxed La₂S₃: space group Pnma, 20 atoms in the primitive cell, 25.77 Å³ per atom, 4.82 g/cm³", "Neighbours: La1 has 8 S at 2.89 to 3.22 Å. La2 has 7 S at 2.90 to 3.11 Å. S1 has 5 La at 2.90 to 3.22 Å. S2 has 5 La (2 at 2.89, 1 at 2.96 and 2 at 3.08 Å). S3 has 5 La (2 at 2.94 and 3 at 3.04 Å).", "Formation energy: −2.138 eV per atom, from double hcp La (space group P6_3/mmc) and orthorhombic S₈ (space group Fddd).", "Magnetism: no moments survive from a start with parallel spins.", "Band gap (revPBE): 1.15 eV, direct, at Γ."]}, "run_times": {"this_calculation": ["revPBE single point, 2 runs (20 atoms): 17 s (80 k-points) and 45 s (16 k-points, spin-polarised) on 4 vCPUs (AMD EPYC).", "revPBE relaxation (20 atoms, 16 k-points, 6 steps): 23 s on 4 vCPUs (AMD EPYC).", "revPBE single point with band energies (20 atoms, 16 k-points, bands at 44 k-points): 13 s on 16 vCPUs (Intel Xeon).", "revPBE single point with band energies, 2 runs (20 atoms, 16 k-points): 10 s (bands at 8 k-points) and 34 s (bands at 7 k-points) on 4 vCPUs (AMD EPYC).", "Together these used 12 vCPU-minutes."]}}